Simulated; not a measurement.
{"formula": "CaCoSi2", "space_group": "Cmcm", "property": "electric field gradients and quadrupole couplings", "method": {"name": "r²SCAN", "program": "dft", "known_error": "In our tests on 74 crystals, 83 quadrupole couplings of various elements lay typically 10% from the measured ones, and within 25% four times in five, though small ones can be far off."}, "notes": ["The gradients are for atoms at rest. Vzz is the tensor's principal value of largest size. A coupling is the size of eQVzz/h, for the isotope's tabulated quadrupole moment Q (Stone, IAEA, INDC(NDS)-0833, 2021).", "The remaining notes are on the crystal's structure and ground state.", "r²SCAN puts the magnetic metals Cr, Fe and Co too low in energy beside many of their compounds, so one that has been made can seem unstable, most of all where that element is among its competing phases."], "caution": "Some of these results are doubtful; see the notes after them.", "values": {"sites": {"Ca": {"Vzz_1e21_V_per_m2": -2.77, "asymmetry": 0.79, "isotope": "43Ca", "quadrupole_coupling_size_MHz": 2.73, "highest_NQR_line_MHz": 0.545}, "Co": {"Vzz_1e21_V_per_m2": -3.43, "asymmetry": 0.24, "Vzz_axis": "along a", "isotope": "59Co", "quadrupole_coupling_size_MHz": 34.8, "highest_NQR_line_MHz": 7.41}, "Si": {"Vzz_1e21_V_per_m2": 3.79, "asymmetry": 0.17}}}, "structure": {"cell": {"a": 3.788, "b": 10.711, "c": 6.468}, "sites": [["Ca", "4c", 0, 0.0539, 0.25], ["Co", "4c", 0, 0.7839, 0.25], ["Si", "8f", 0, 0.3244, 0.0582]], "relaxed_in": "r²SCAN", "starting_structure": "a guess, made by putting other elements into a known structure and scaling its cell"}, "ground_state": {"method": "r²SCAN", "program": "dft", "energy_above_hull_meV_per_atom": 28, "magnetic_order": "none"}, "notes_on_the_results": {"notes": ["By Löwdin's projections, Co's d orbitals hold 8.09 electrons, and dxy + dx²−y² − (dxz + dyz)/2 − dz² is −0.02, with z along the axis of Vzz. These counts move charge from anions to cations, so they compare only between sites with like neighbours, and to about 0.03 electron. A positive imbalance makes Vzz more positive, but uneven p orbitals, which aren't counted, often outweigh it.", "At Ca and Si, a coarser mesh of k-points may change the gradient by up to a quarter, or by 0.04 × 10²¹ V/m² where it is small.", "The remaining notes are on the crystal's structure and ground state.", "The crystal's relaxation moved far from the starting structure.", "Another structure of this formula, one from Alexandria in space group P2_1/m, lies 11 meV per atom below the crystal."]}, "run_times": {"this_property": ["r²SCAN single point with electric field gradients, 2 runs (8 atoms): 9 s (1,344 k-points) and 52 s (3,072 k-points) on 16 vCPUs.", "r²SCAN single point (8 atoms, 750 k-points): 29 s on 4 vCPUs (Intel Xeon).", "Together these used 18 vCPU-minutes."]}}